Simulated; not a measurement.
{"material": "monolayer WSi₂N₄ on Bi(01-12)", "family": "contacts to monolayer semiconductors", "design": {"channel": "WSi2N4", "contact": "Bi", "face": "(01-12)"}, "system": "monolayer WSi₂N₄ on Bi(01-12)", "channel": "WSi₂N₄", "contact": "Bi", "contact_structure": "arsenic type", "contact_face": "(01-12)", "method": "One unstrained sheet on a slab of the contact, relaxed in r²SCAN+rVV10 by our DFT code, with 0.1 eV of Gaussian smearing, from a structure that the learned potential PET-MAD had chosen and relaxed. The Fermi level and the electrostatic potential are from r²SCAN+rVV10 single points in our DFT code. The work of separation is from r²SCAN+rVV10 single points on the whole and its two parts, in our DFT code. The free sheet's HSE06 band edges, from our DFT code, with corrections for spin–orbit coupling and the k-mesh from r²SCAN+rVV10 in VASP 6.6.1 (our patched build), are placed by the electrostatic potential at the sheet's innermost atoms. The values are the cells' weighted mean.", "check_against_measurements": {"summary": "Against published spectra of 18 monolayers on clean conductors (such as those of Bruix et al.), hole barriers were 0.20 eV off (root mean square, and 0.64 at worst), and the change from one channel to another 0.13 eV off, while three monolayer transistors' electron barriers (Xing et al. and Liu et al.) were 0.16 to 0.63 eV under the calculated ones. The change from one contact to another is much less sure: in those spectra it was 0.23 eV off, no better than predicting no change (0.20), and in devices, mostly of thicker flakes that were calculated as one sheet, it was 0.34 eV off against 0.42, a gain that rests on one laboratory's series, with only 5 of 14 large calculated changes measured at half their size or more. One more measured contact gave no result, as its relaxation didn't settle. A later comparison, with one spectrum each of MoSSe, WSSe, PtTe₂, phosphorene, arsenene and PbI₂ (such as that of Sakano et al.), was worse: their hole barriers were 0.38 eV off (0.73 for phosphorene), and a change of channel 0.41 eV, against 0.73 for predicting none. Beyond those, only the dichalcogenides of Mo and W, PtSe₂, InSe and GaSe were compared. The other properties, the metallic compounds and most of the other contacts weren't.", "properties": {"electron barrier": {"bar": "missed, with an error of 0.23 eV in a change of contact in spectra, against 0.20 for predicting no change, though it met the bar in devices and, over all the spectra, for a change of channel", "least_change_taken_as_resolved": "0.45 eV"}, "hole barrier": {"bar": "missed, with an error of 0.23 eV in a change of contact in spectra, against 0.20 for predicting no change, though it met the bar in devices and, over all the spectra, for a change of channel", "least_change_taken_as_resolved": "0.45 eV"}}, "failed": {"a barrier's change between two contacts, against spectra": "an error in a change of 0.23 eV, against a bar of 0.40 and 0.20 for predicting no change, though it beat that against devices"}}, "limits": "This is an ideal, clean and static contact to an undoped sheet, unlike a metal that is evaporated straight onto one. The free sheet's edges are moved rigidly, which leaves out the contact's screening of the gap and the mixing of their states. Barriers read from transistors can be far lower. Only pure Fe, Co and Ni have spin, and no charge density wave is looked for, though a contact's free top layer can relax into one. The sheet can shift one thin slab's work function by up to about 0.3 eV.", "definitions": "The electron barrier is the sheet's conduction edge less the Fermi level, and the hole barrier the Fermi level less its valence edge. The spacing is between the two facing planes of atoms. Each element of the sheet's lower face counts as a plane of its own, and the spacing is to the mean height of whichever lies lower. The work of separation parts the two without letting either relax.", "free_sheet": {"structure": "MoSi₂N₄ type (α₁)", "lattice_A": [2.892, 2.892], "ionisation_energy_eV": 5.548, "electron_affinity_eV": 2.854}, "values": {"electron_barrier_eV": 1.026, "hole_barrier_eV": 1.668, "work_function_of_slab_underside_eV": 4.186, "vacuum_level_change_on_adding_sheet_eV": -0.304, "rigid_work_of_separation_J_per_m2": 0.294, "spacing_between_outer_planes_A": 3.518}, "cells": [{"contact_thickness": "6 planes", "contact_strains": [0.0199, -0.0155], "area_A2": 108.64, "weight": 0.5, "values": {"electron_barrier_eV": 1.134, "hole_barrier_eV": 1.561, "work_function_of_slab_underside_eV": 4.279, "vacuum_level_change_on_adding_sheet_eV": -0.288, "rigid_work_of_separation_J_per_m2": 0.291, "spacing_between_outer_planes_A": 3.605}, "largest_force_eV_per_A": 0.015, "structure_from_learned_potential": {"cell_A": [[-2.892, 10.018, 0.0], [-10.121, -2.504, 0.0], [0.0, 0.0, 30.863]], "symbols": ["W", "N", "Si", "N", "N", "Si", "N", "W", "N", "Si", "N", "N", "Si", "N", "W", "N", "Si", "N", "N", "Si", "N", "W", "N", "Si", "N", "N", "Si", "N", "W", "N", "Si", "N", "N", "Si", "N", "W", "N", "Si", "N", "N", "Si", "N", "W", "N", "Si", "N", "N", "Si", "N", "W", "N", "Si", "N", "N", "Si", "N", "W", "N", "Si", "N", "N", "Si", "N", "W", "N", "Si", "N", "N", "Si", "N", "W", "N", "Si", "N", "N", "Si", "N", "W", "N", "Si", "N", "N", "Si", "N", "W", "N", "Si", "N", "N", "Si", "N", "W", "N", "Si", "N", "N", "Si", "N", "W", "N", "Si", "N", "N", "Si", "N", "Bi", "Bi", "Bi", "Bi", "Bi", "Bi", "Bi", "Bi", "Bi", "Bi", "Bi", "Bi", "Bi", "Bi", "Bi", "Bi", "Bi", "Bi", "Bi", "Bi", "Bi", "Bi", "Bi", "Bi", "Bi", "Bi", "Bi", "Bi", "Bi", "Bi"], "positions_A": [[-8.808, 0.684, 20.356], [-8.808, 2.353, 21.628], [-8.809, 2.351, 23.354], [-7.362, 1.517, 23.861], [-8.808, 2.355, 19.087], [-8.805, 2.355, 17.364], [-7.36, 1.521, 16.856], [-10.253, 3.189, 20.359], [-10.254, 4.858, 21.629], [-10.255, 4.855, 23.355], [-8.809, 4.021, 23.863], [-10.252, 4.859, 19.09], [-10.25, 4.86, 17.367], [-8.803, 4.026, 16.859], [-11.699, 5.694, 20.359], [-11.7, 7.363, 21.627], [-11.701, 7.36, 23.354], [-10.255, 6.526, 23.862], [-11.699, 7.362, 19.087], [-11.697, 7.363, 17.363], [-10.252, 6.528, 16.857], [-5.916, 0.684, 20.356], [-5.916, 2.353, 21.627], [-5.917, 2.351, 23.354], [-4.47, 1.517, 23.861], [-5.915, 2.354, 19.085], [-5.913, 2.354, 17.361], [-4.468, 1.52, 16.848], [-7.361, 3.188, 20.358], [-7.362, 4.858, 21.629], [-7.363, 4.855, 23.355], [-5.917, 4.021, 23.863], [-7.36, 4.858, 19.091], [-7.358, 4.859, 17.37], [-5.912, 4.027, 16.858], [-8.807, 5.693, 20.36], [-8.808, 7.363, 21.628], [-8.809, 7.36, 23.354], [-7.363, 6.526, 23.863], [-8.808, 7.363, 19.088], [-8.806, 7.363, 17.365], [-7.359, 6.528, 16.866], [-10.254, 8.198, 20.357], [-10.255, 9.867, 21.626], [-10.255, 9.864, 23.353], [-8.808, 9.03, 23.861], [-10.253, 9.867, 19.086], [-10.251, 9.868, 17.362], [-8.805, 9.032, 16.856], [-3.024, 0.684, 20.356], [-3.025, 2.353, 21.626], [-3.025, 2.351, 23.353], [-1.579, 1.517, 23.861], [-3.024, 2.353, 19.083], [-3.021, 2.353, 17.358], [-1.575, 1.52, 16.849], [-4.469, 3.188, 20.357], [-4.47, 4.858, 21.629], [-4.471, 4.855, 23.355], [-3.025, 4.021, 23.862], [-4.47, 4.859, 19.091], [-4.467, 4.86, 17.371], [-3.022, 4.027, 16.86], [-5.915, 5.694, 20.361], [-5.917, 7.363, 21.628], [-5.917, 7.36, 23.355], [-4.471, 6.526, 23.863], [-5.915, 7.364, 19.09], [-5.912, 7.362, 17.367], [-4.466, 6.528, 16.863], [-7.361, 8.198, 20.357], [-7.363, 9.867, 21.626], [-7.363, 9.864, 23.352], [-5.917, 9.03, 23.861], [-7.362, 9.868, 19.084], [-7.36, 9.869, 17.36], [-5.914, 9.032, 16.859], [-0.132, 0.685, 20.356], [-0.133, 2.353, 21.626], [-0.133, 2.351, 23.353], [1.313, 1.517, 23.861], [-0.133, 2.354, 19.084], [-0.13, 2.355, 17.36], [1.317, 1.52, 16.857], [-1.578, 3.188, 20.356], [-1.578, 4.858, 21.628], [-1.579, 4.855, 23.354], [-0.133, 4.021, 23.862], [-1.578, 4.858, 19.09], [-1.575, 4.859, 17.368], [-0.13, 4.027, 16.856], [-3.023, 5.693, 20.36], [-3.025, 7.363, 21.629], [-3.025, 7.36, 23.355], [-1.579, 6.525, 23.863], [-3.023, 7.364, 19.09], [-3.022, 7.363, 17.368], [-1.575, 6.528, 16.864], [-4.469, 8.198, 20.359], [-4.471, 9.868, 21.626], [-4.471, 9.864, 23.353], [-3.025, 9.03, 23.862], [-4.469, 9.867, 19.085], [-4.467, 9.869, 17.362], [-3.022, 9.031, 16.857], [-6.472, 0.265, 13.441], [-9.653, 3.776, 13.43], [0.194, -0.218, 13.427], [-3.004, 3.264, 13.438], [-6.164, 6.784, 13.419], [-2.544, 6.287, 13.379], [-2.817, -0.212, 13.386], [-6.012, 3.278, 13.389], [-9.176, 6.792, 13.369], [-9.481, 0.291, 13.383], [-9.804, 0.56, 10.24], [-2.863, 6.571, 10.24], [-3.152, 0.06, 10.24], [-6.334, 3.566, 10.24], [-9.515, 7.072, 10.24], [-5.97, 6.58, 10.27], [-6.259, 0.068, 10.27], [-9.44, 3.574, 10.27], [-12.621, 7.081, 10.27], [-2.789, 3.074, 10.27], [-2.835, 3.125, 7.061], [-6.016, 6.631, 7.061], [-6.305, 0.119, 7.061], [-9.486, 3.626, 7.061], [-12.667, 7.132, 7.061], [-9.122, 6.64, 7.0], [-9.411, 0.128, 7.0], [-2.471, 6.139, 7.0], [-2.76, -0.373, 7.0], [-5.941, 3.133, 7.0]]}, "structure_after_dft": {"cell_A": [[-2.892, 10.018, 0.0], [-10.121, -2.504, 0.0], [0.0, 0.0, 30.863]], "symbols": ["W", "N", "Si", "N", "N", "Si", "N", "W", "N", "Si", "N", "N", "Si", "N", "W", "N", "Si", "N", "N", "Si", "N", "W", "N", "Si", "N", "N", "Si", "N", "W", "N", "Si", "N", "N", "Si", "N", "W", "N", "Si", "N", "N", "Si", "N", "W", "N", "Si", "N", "N", "Si", "N", "W", "N", "Si", "N", "N", "Si", "N", "W", "N", "Si", "N", "N", "Si", "N", "W", "N", "Si", "N", "N", "Si", "N", "W", "N", "Si", "N", "N", "Si", "N", "W", "N", "Si", "N", "N", "Si", "N", "W", "N", "Si", "N", "N", "Si", "N", "W", "N", "Si", "N", "N", "Si", "N", "W", "N", "Si", "N", "N", "Si", "N", "Bi", "Bi", "Bi", "Bi", "Bi", "Bi", "Bi", "Bi", "Bi", "Bi", "Bi", "Bi", "Bi", "Bi", "Bi", "Bi", "Bi", "Bi", "Bi", "Bi", "Bi", "Bi", "Bi", "Bi", "Bi", "Bi", "Bi", "Bi", "Bi", "Bi"], "positions_A": [[-8.823, 0.668, 20.382], [-8.822, 2.337, 21.634], [-8.822, 2.338, 23.368], [-7.376, 1.503, 23.861], [-8.823, 2.338, 19.132], [-8.823, 2.337, 17.398], [-7.377, 1.503, 16.908], [-10.268, 3.172, 20.383], [-10.268, 4.842, 21.634], [-10.268, 4.842, 23.368], [-8.822, 4.007, 23.862], [-10.268, 4.842, 19.133], [-10.268, 4.842, 17.399], [-8.822, 4.008, 16.909], [-11.714, 5.677, 20.383], [-11.714, 7.347, 21.633], [-11.714, 7.346, 23.368], [-10.268, 6.512, 23.861], [-11.714, 7.346, 19.132], [-11.714, 7.347, 17.398], [-10.269, 6.512, 16.906], [-5.931, 0.668, 20.382], [-5.93, 2.338, 21.633], [-5.931, 2.338, 23.368], [-4.485, 1.503, 23.861], [-5.93, 2.338, 19.132], [-5.93, 2.337, 17.397], [-4.485, 1.502, 16.904], [-7.376, 3.172, 20.383], [-7.376, 4.842, 21.634], [-7.377, 4.842, 23.368], [-5.931, 4.007, 23.861], [-7.376, 4.842, 19.134], [-7.376, 4.842, 17.4], [-5.93, 4.008, 16.907], [-8.822, 5.677, 20.383], [-8.822, 7.347, 21.634], [-8.822, 7.346, 23.368], [-7.377, 6.512, 23.861], [-8.823, 7.346, 19.132], [-8.823, 7.346, 17.398], [-7.377, 6.511, 16.91], [-10.268, 8.181, 20.383], [-10.268, 9.851, 21.633], [-10.268, 9.851, 23.367], [-8.822, 9.016, 23.861], [-10.268, 9.851, 19.132], [-10.269, 9.851, 17.397], [-8.822, 9.015, 16.906], [-3.039, 0.668, 20.382], [-3.039, 2.338, 21.633], [-3.039, 2.338, 23.367], [-1.593, 1.503, 23.861], [-3.039, 2.337, 19.132], [-3.039, 2.337, 17.397], [-1.593, 1.503, 16.904], [-4.485, 3.172, 20.383], [-4.485, 4.842, 21.634], [-4.485, 4.842, 23.368], [-3.039, 4.007, 23.861], [-4.485, 4.843, 19.133], [-4.485, 4.843, 17.399], [-3.039, 4.008, 16.911], [-5.931, 5.677, 20.384], [-5.931, 7.347, 21.634], [-5.931, 7.346, 23.368], [-4.485, 6.512, 23.861], [-5.93, 7.346, 19.132], [-5.93, 7.346, 17.398], [-4.484, 6.512, 16.906], [-7.377, 8.181, 20.383], [-7.377, 9.851, 21.633], [-7.377, 9.851, 23.367], [-5.931, 9.016, 23.861], [-7.377, 9.851, 19.132], [-7.377, 9.851, 17.398], [-5.931, 9.016, 16.909], [-0.147, 0.668, 20.382], [-0.147, 2.338, 21.633], [-0.147, 2.338, 23.367], [1.299, 1.503, 23.861], [-0.147, 2.338, 19.131], [-0.147, 2.338, 17.396], [1.299, 1.502, 16.908], [-1.593, 3.172, 20.382], [-1.593, 4.842, 21.634], [-1.593, 4.842, 23.368], [-0.147, 4.007, 23.861], [-1.592, 4.842, 19.133], [-1.592, 4.842, 17.399], [-0.147, 4.008, 16.905], [-3.039, 5.677, 20.383], [-3.039, 7.346, 21.634], [-3.039, 7.346, 23.368], [-1.593, 6.512, 23.862], [-3.039, 7.346, 19.133], [-3.039, 7.346, 17.399], [-1.593, 6.512, 16.909], [-4.485, 8.181, 20.383], [-4.485, 9.851, 21.633], [-4.485, 9.851, 23.368], [-3.039, 9.016, 23.861], [-4.485, 9.851, 19.132], [-4.485, 9.852, 17.398], [-3.039, 9.015, 16.909], [-6.466, 0.255, 13.305], [-9.648, 3.757, 13.301], [0.181, -0.248, 13.302], [-2.998, 3.26, 13.304], [-6.183, 6.762, 13.3], [-2.548, 6.257, 13.256], [-2.843, -0.26, 13.26], [-6.022, 3.252, 13.256], [-9.205, 6.755, 13.255], [-9.49, 0.242, 13.257], [-9.804, 0.56, 10.134], [-2.863, 6.571, 10.134], [-3.152, 0.06, 10.134], [-6.334, 3.566, 10.134], [-9.515, 7.072, 10.134], [-5.97, 6.58, 10.157], [-6.259, 0.068, 10.157], [-9.44, 3.574, 10.157], [-12.621, 7.081, 10.157], [-2.789, 3.074, 10.157], [-2.835, 3.125, 7.008], [-6.016, 6.631, 7.008], [-6.305, 0.119, 7.008], [-9.486, 3.626, 7.008], [-12.667, 7.132, 7.008], [-9.122, 6.64, 6.988], [-9.411, 0.128, 6.988], [-2.471, 6.139, 6.988], [-2.76, -0.373, 6.988], [-5.941, 3.133, 6.988]]}}, {"contact_thickness": "8 planes", "contact_strains": [0.0199, -0.0155], "area_A2": 108.64, "weight": 0.5, "values": {"electron_barrier_eV": 0.919, "hole_barrier_eV": 1.775, "work_function_of_slab_underside_eV": 4.092, "vacuum_level_change_on_adding_sheet_eV": -0.319, "rigid_work_of_separation_J_per_m2": 0.297, "spacing_between_outer_planes_A": 3.432}, "largest_force_eV_per_A": 0.016, "structure_from_learned_potential": {"cell_A": [[-2.892, 10.018, 0.0], [-10.121, -2.504, 0.0], [0.0, 0.0, 34.02]], "symbols": ["W", "N", "Si", "N", "N", "Si", "N", "W", "N", "Si", "N", "N", "Si", "N", "W", "N", "Si", "N", "N", "Si", "N", "W", "N", "Si", "N", "N", "Si", "N", "W", "N", "Si", "N", "N", "Si", "N", "W", "N", "Si", "N", "N", "Si", "N", "W", "N", "Si", "N", "N", "Si", "N", "W", "N", "Si", "N", "N", "Si", "N", "W", "N", "Si", "N", "N", "Si", "N", "W", "N", "Si", "N", "N", "Si", "N", "W", "N", "Si", "N", "N", "Si", "N", "W", "N", "Si", "N", "N", "Si", "N", "W", "N", "Si", "N", "N", "Si", "N", "W", "N", "Si", "N", "N", "Si", "N", "W", "N", "Si", "N", "N", "Si", "N", "Bi", "Bi", "Bi", "Bi", "Bi", "Bi", "Bi", "Bi", "Bi", "Bi", "Bi", "Bi", "Bi", "Bi", "Bi", "Bi", "Bi", "Bi", "Bi", "Bi", "Bi", "Bi", "Bi", "Bi", "Bi", "Bi", "Bi", "Bi", "Bi", "Bi", "Bi", "Bi", "Bi", "Bi", "Bi", "Bi", "Bi", "Bi", "Bi", "Bi"], "positions_A": [[-17.811, 4.246, 23.515], [-17.812, 5.916, 24.786], [-17.812, 5.914, 26.513], [-16.366, 5.08, 27.02], [-17.811, 5.917, 22.249], [-17.809, 5.917, 20.53], [-16.365, 5.084, 20.017], [-19.257, 6.752, 23.518], [-19.258, 8.421, 24.786], [-19.258, 8.419, 26.512], [-17.812, 7.584, 27.02], [-19.257, 8.421, 22.248], [-19.255, 8.419, 20.526], [-17.809, 7.585, 20.022], [-20.704, 9.256, 23.515], [-20.704, 10.926, 24.783], [-20.704, 10.923, 26.51], [-19.258, 10.089, 27.019], [-20.704, 10.926, 22.241], [-20.703, 10.926, 20.518], [-19.256, 10.088, 20.017], [-14.92, 4.246, 23.514], [-14.92, 5.916, 24.786], [-14.92, 5.914, 26.512], [-13.474, 5.08, 27.019], [-14.92, 5.917, 22.247], [-14.917, 5.916, 20.526], [-13.473, 5.084, 20.014], [-16.365, 6.752, 23.518], [-16.366, 8.421, 24.786], [-16.367, 8.419, 26.513], [-14.92, 7.584, 27.02], [-16.365, 8.422, 22.247], [-16.364, 8.42, 20.526], [-14.917, 7.586, 20.021], [-17.811, 9.256, 23.516], [-17.812, 10.926, 24.784], [-17.812, 10.923, 26.51], [-16.366, 10.089, 27.019], [-17.811, 10.925, 22.243], [-17.81, 10.926, 20.521], [-16.365, 10.088, 20.015], [-19.258, 11.76, 23.513], [-19.258, 13.429, 24.784], [-19.258, 13.427, 26.51], [-17.812, 12.594, 27.018], [-19.258, 13.429, 22.24], [-19.256, 13.428, 20.516], [-17.809, 12.594, 20.006], [-12.028, 4.246, 23.513], [-12.028, 5.916, 24.785], [-12.029, 5.914, 26.511], [-10.582, 5.08, 27.018], [-12.028, 5.917, 22.243], [-12.026, 5.916, 20.521], [-10.581, 5.082, 20.011], [-13.473, 6.751, 23.516], [-13.474, 8.421, 24.786], [-13.475, 8.419, 26.512], [-12.028, 7.584, 27.02], [-13.473, 8.422, 22.247], [-13.471, 8.422, 20.526], [-12.024, 7.588, 20.017], [-14.919, 9.256, 23.517], [-14.921, 10.926, 24.784], [-14.921, 10.923, 26.511], [-13.474, 10.089, 27.019], [-14.92, 10.925, 22.244], [-14.919, 10.925, 20.522], [-13.473, 10.089, 20.016], [-16.366, 11.76, 23.514], [-16.367, 13.429, 24.783], [-16.366, 13.428, 26.51], [-14.92, 12.594, 27.018], [-16.366, 13.429, 22.241], [-16.365, 13.43, 20.518], [-14.918, 12.595, 20.012], [-9.136, 4.246, 23.513], [-9.136, 5.916, 24.784], [-9.137, 5.914, 26.511], [-7.69, 5.08, 27.018], [-9.136, 5.916, 22.242], [-9.134, 5.915, 20.52], [-7.689, 5.082, 20.004], [-10.581, 6.751, 23.516], [-10.583, 8.42, 24.786], [-10.583, 8.418, 26.513], [-9.136, 7.584, 27.02], [-10.581, 8.421, 22.248], [-10.579, 8.421, 20.528], [-9.133, 7.588, 20.019], [-12.028, 9.256, 23.517], [-12.029, 10.926, 24.785], [-12.029, 10.923, 26.512], [-10.583, 10.089, 27.02], [-12.028, 10.925, 22.246], [-12.027, 10.926, 20.524], [-10.58, 10.09, 20.022], [-13.474, 11.76, 23.515], [-13.475, 13.43, 24.783], [-13.475, 13.428, 26.51], [-12.028, 12.594, 27.018], [-13.474, 13.43, 22.242], [-13.472, 13.429, 20.52], [-12.026, 12.593, 20.013], [-6.493, 0.302, 16.614], [-9.68, 3.806, 16.622], [0.148, -0.204, 16.622], [-3.022, 3.313, 16.618], [-6.214, 6.809, 16.623], [-2.611, 6.348, 16.635], [-2.904, -0.167, 16.634], [-6.08, 3.342, 16.637], [-9.269, 6.844, 16.638], [-9.543, 0.332, 16.628], [-9.804, 0.56, 13.615], [-2.863, 6.571, 13.615], [-3.152, 0.06, 13.615], [-6.334, 3.566, 13.615], [-9.515, 7.072, 13.615], [-5.97, 6.58, 13.597], [-6.259, 0.068, 13.597], [-9.44, 3.574, 13.597], [-12.621, 7.081, 13.597], [-2.789, 3.074, 13.597], [-2.835, 3.125, 10.035], [-6.016, 6.631, 10.035], [-6.305, 0.119, 10.035], [-9.486, 3.626, 10.035], [-12.667, 7.132, 10.035], [-9.122, 6.64, 10.045], [-9.411, 0.128, 10.045], [-2.471, 6.139, 10.045], [-2.76, -0.373, 10.045], [-5.941, 3.133, 10.045], [-5.987, 3.184, 7.029], [-9.168, 6.69, 7.029], [-9.458, 0.179, 7.029], [-2.517, 6.19, 7.029], [-2.806, -0.322, 7.029], [-12.275, 6.699, 7.0], [-2.442, 2.692, 7.0], [-5.623, 6.198, 7.0], [-5.913, -0.313, 7.0], [-9.094, 3.193, 7.0]]}, "structure_after_dft": {"cell_A": [[-2.892, 10.018, 0.0], [-10.121, -2.504, 0.0], [0.0, 0.0, 34.02]], "symbols": ["W", "N", "Si", "N", "N", "Si", "N", "W", "N", "Si", "N", "N", "Si", "N", "W", "N", "Si", "N", "N", "Si", "N", "W", "N", "Si", "N", "N", "Si", "N", "W", "N", "Si", "N", "N", "Si", "N", "W", "N", "Si", "N", "N", "Si", "N", "W", "N", "Si", "N", "N", "Si", "N", "W", "N", "Si", "N", "N", "Si", "N", "W", "N", "Si", "N", "N", "Si", "N", "W", "N", "Si", "N", "N", "Si", "N", "W", "N", "Si", "N", "N", "Si", "N", "W", "N", "Si", "N", "N", "Si", "N", "W", "N", "Si", "N", "N", "Si", "N", "W", "N", "Si", "N", "N", "Si", "N", "W", "N", "Si", "N", "N", "Si", "N", "Bi", "Bi", "Bi", "Bi", "Bi", "Bi", "Bi", "Bi", "Bi", "Bi", "Bi", "Bi", "Bi", "Bi", "Bi", "Bi", "Bi", "Bi", "Bi", "Bi", "Bi", "Bi", "Bi", "Bi", "Bi", "Bi", "Bi", "Bi", "Bi", "Bi", "Bi", "Bi", "Bi", "Bi", "Bi", "Bi", "Bi", "Bi", "Bi", "Bi"], "positions_A": [[-17.824, 4.233, 23.553], [-17.824, 5.902, 24.805], [-17.824, 5.902, 26.539], [-16.378, 5.067, 27.032], [-17.823, 5.903, 22.304], [-17.824, 5.904, 20.57], [-16.379, 5.068, 20.075], [-19.27, 6.737, 23.554], [-19.271, 8.407, 24.805], [-19.271, 8.407, 26.539], [-17.825, 7.572, 27.033], [-19.27, 8.405, 22.304], [-19.27, 8.405, 20.57], [-17.825, 7.572, 20.076], [-20.717, 9.242, 23.553], [-20.716, 10.912, 24.804], [-20.716, 10.911, 26.538], [-19.27, 10.077, 27.032], [-20.718, 10.912, 22.302], [-20.718, 10.912, 20.567], [-19.271, 10.074, 20.085], [-14.933, 4.232, 23.552], [-14.932, 5.902, 24.804], [-14.933, 5.902, 26.539], [-13.487, 5.068, 27.032], [-14.934, 5.902, 22.304], [-14.933, 5.902, 20.57], [-13.488, 5.07, 20.078], [-16.378, 6.738, 23.554], [-16.379, 8.407, 24.805], [-16.379, 8.407, 26.539], [-14.933, 7.572, 27.033], [-16.379, 8.407, 22.302], [-16.379, 8.408, 20.567], [-14.931, 7.572, 20.083], [-17.825, 9.242, 23.553], [-17.825, 10.912, 24.804], [-17.825, 10.911, 26.538], [-16.379, 10.077, 27.032], [-17.824, 10.912, 22.302], [-17.824, 10.912, 20.568], [-16.379, 10.077, 20.073], [-19.271, 11.746, 23.552], [-19.27, 13.416, 24.803], [-19.27, 13.416, 26.538], [-17.824, 12.581, 27.032], [-19.271, 13.416, 22.3], [-19.271, 13.415, 20.564], [-17.825, 12.581, 20.072], [-12.041, 4.233, 23.552], [-12.041, 5.902, 24.804], [-12.041, 5.902, 26.538], [-10.595, 5.068, 27.032], [-12.041, 5.903, 22.301], [-12.041, 5.903, 20.566], [-10.596, 5.068, 20.074], [-13.487, 6.737, 23.554], [-13.487, 8.407, 24.805], [-13.487, 8.407, 26.539], [-12.041, 7.572, 27.033], [-13.486, 8.406, 22.305], [-13.486, 8.406, 20.572], [-12.04, 7.573, 20.074], [-14.933, 9.242, 23.554], [-14.933, 10.912, 24.804], [-14.933, 10.912, 26.538], [-13.487, 10.077, 27.032], [-14.934, 10.911, 22.303], [-14.934, 10.911, 20.569], [-13.489, 10.075, 20.082], [-16.379, 11.746, 23.553], [-16.379, 13.416, 24.803], [-16.379, 13.416, 26.538], [-14.933, 12.581, 27.032], [-16.379, 13.416, 22.3], [-16.379, 13.416, 20.565], [-14.932, 12.579, 20.077], [-9.149, 4.233, 23.553], [-9.149, 5.902, 24.804], [-9.149, 5.902, 26.538], [-7.703, 5.068, 27.032], [-9.149, 5.902, 22.302], [-9.149, 5.902, 20.567], [-7.704, 5.068, 20.073], [-10.595, 6.737, 23.553], [-10.595, 8.407, 24.805], [-10.595, 8.407, 26.539], [-9.149, 7.572, 27.033], [-10.596, 8.407, 22.304], [-10.595, 8.408, 20.57], [-9.148, 7.574, 20.086], [-12.041, 9.242, 23.554], [-12.041, 10.912, 24.804], [-12.041, 10.912, 26.539], [-10.595, 10.076, 27.032], [-12.04, 10.912, 22.301], [-12.041, 10.912, 20.566], [-10.594, 10.076, 20.077], [-13.487, 11.746, 23.552], [-13.487, 13.416, 24.803], [-13.487, 13.416, 26.538], [-12.041, 12.581, 27.032], [-13.486, 13.416, 22.301], [-13.487, 13.415, 20.566], [-12.041, 12.581, 20.073], [-6.513, 0.31, 16.284], [-9.693, 3.813, 16.284], [0.137, -0.191, 16.288], [-3.043, 3.315, 16.285], [-6.227, 6.825, 16.287], [-2.6, 6.337, 16.647], [-2.893, -0.168, 16.645], [-6.073, 3.337, 16.646], [-9.258, 6.837, 16.644], [-9.538, 0.331, 16.646], [-9.804, 0.56, 13.623], [-2.863, 6.571, 13.623], [-3.152, 0.06, 13.623], [-6.334, 3.566, 13.623], [-9.515, 7.072, 13.623], [-5.97, 6.58, 13.251], [-6.259, 0.068, 13.251], [-9.44, 3.574, 13.251], [-12.621, 7.081, 13.251], [-2.789, 3.074, 13.251], [-2.835, 3.125, 9.746], [-6.016, 6.631, 9.746], [-6.305, 0.119, 9.746], [-9.486, 3.626, 9.746], [-12.667, 7.132, 9.746], [-9.122, 6.64, 10.136], [-9.411, 0.128, 10.136], [-2.471, 6.139, 10.136], [-2.76, -0.373, 10.136], [-5.941, 3.133, 10.136], [-5.987, 3.184, 7.114], [-9.168, 6.69, 7.114], [-9.458, 0.179, 7.114], [-2.517, 6.19, 7.114], [-2.806, -0.322, 7.114], [-12.275, 6.699, 6.705], [-2.442, 2.692, 6.705], [-5.623, 6.198, 6.705], [-5.913, -0.313, 6.705], [-9.094, 3.193, 6.705]]}}], "notes_on_the_results": {"notes": ["in the first cell, the slab no longer has its crystal's structure, since two of its planes that were built 0.21 Å apart are now nearly level (0.02 Å apart)", "in the second cell, the slab no longer has its crystal's structure, since two of its planes that were built 0.21 Å apart have changed places, and lie 0.39 Å apart"]}, "run_times": ["starting structure from the learned potential PET-MAD, 2 runs (135 to 145 atoms): 59 to 102 s each on 16 vCPUs (AMD EPYC, Intel Xeon).", "r²SCAN+rVV10 relaxation in our DFT code, 2 runs (135 to 145 atoms): 460 to 1,481 s each on 60 vCPUs (AMD EPYC).", "r²SCAN+rVV10 single point in our DFT code, 2 runs (135 to 145 atoms): 116 to 384 s each on 60 vCPUs (AMD EPYC, Intel Xeon).", "r²SCAN+rVV10 single points on the whole and its two parts in our DFT code, 2 runs (135 to 145 atoms): 259 to 329 s each on 60 vCPUs (AMD EPYC, Intel Xeon)."]}